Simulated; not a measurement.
{"formula": "BaO2", "space_group": "C2/c", "property": "lattice thermal conductivity", "of": {"temperature_K": 600}, "method": {"name": "the phonons' Boltzmann equation with three-phonon, four-phonon and isotope scattering, and wave-like tunnelling between branches, on forces from r²SCAN", "program": "The DFT code, phono3py 4.13 and FourPhonon 1.3, with our own scripts for the force constants", "known_error": "In our tests near 300 K, some in PBEsol, crystals that were too anharmonic for this method or had imaginary modes came out at 0.3 to 4 times the measured value."}, "notes": ["Wavevectors q are in the reciprocal axes of the conventional cell.", "The remaining notes are on the crystal's structure and ground state.", "The gap in r²SCAN is typically 20 to 30% too narrow, by our tests."], "caution": "Some of these results are doubtful; see the notes after them.", "structure": {"cell": {"a": 6.978, "b": 4.308, "c": 6.764, "beta": 101.95}, "sites": [["Ba", "4e", 0, 0.1712, 0.25], ["O", "8f", 0.1882, 0.371, 0.9433]], "relaxed_in": "r²SCAN", "starting_structure": "a calculated one from the Alexandria database"}, "values": {"conductivity_W_per_m_K": null}, "ground_state": {"method": "r²SCAN", "program": "dft", "energy_above_hull_meV_per_atom": 32, "magnetic_order": "none"}, "notes_on_the_results": {"notes": ["The conductivity isn't settled, since in displacements as large as thermal motion's at 600 K the cubic forces are 32.6% of the harmonic ones, and we trust force constants of the lattice at rest only up to 30%. The fitted force constants give no imaginary phonon.", "Its phonons' widths are on average 56.8% of their frequencies, counting none as over 100%, where we trust this perturbation theory only up to 8%. Without four-phonon scattering, whose calculated rates are unsure once they are so high, the mean width would be 11.9%. The solution itself came to 0.71 W/(m K), as a mean over directions. That and the figures below may be far off, and count as no values. In our tests, crystals that were too anharmonic mostly came out at 0.4 to 0.9 times their measured conductivities, but CuI at 4 times. The force constants were fitted to the forces in 244 randomly displaced supercells, with Born charges found by perturbation theory with r²SCAN.", "By direction, the solution came to 0.72 W/(m K) along a, 0.73 along b and 0.66 along c, and its principal values are 0.65, 0.73 and 0.76. The lowest lies 22° from c.", "The heat capacity is 2.37 MJ/(m³ K). In displacements as large as classical thermal motion's, the cubic forces are 33% of the harmonic ones. The strongest bonds set that figure, which says little of a loosely held atom. Over all the modes, most of which carry little heat, the phonons' widths are on average 56.8% of their frequencies, and would be 11.9% without four-phonon scattering. Four-phonon collisions make 47% of the scattering of those that carry the heat.", "Half of the heat is carried by phonons below 61 cm⁻¹, and nine tenths below 283, in a spectrum that reaches 941 and whose widest gap runs from 370 to 936. Half is carried by free paths of over 1.2 nm, in modes that hold 2.0% of the heat capacity. Half is carried by phonons that are faster than 2.2 km/s, and half by those that live longer than 0.61 ps. These medians follow whichever modes still carry the heat, so more scattering can raise them.", "By frequency, in steps of 50 cm⁻¹ from zero, the shares of the heat are 42, 32, 7, 1, 5, 5 and 7%. By branch, counted from the lowest at each wavevector, the first 6 carry 20, 24, 19, 11, 5 and 1%, and the other 12 together 20%.", "These are the 8 modes with the largest shares of the heat on this mesh of 2,106 wavevectors, each with its number of equivalent wavevectors, its frequency, speed and lifetime, and their joint share: branch 3 at q = (0, 0, 1/9), ×2, 25 cm⁻¹, 4.4 km/s, 6.6 ps, 3.0%; branch 1 at q = (1/9, 0, −1/9), ×2, 16 cm⁻¹, 2.2 km/s, 14 ps, 1.6%; branch 2 at q = (1/9, 0, −1/9), ×2, 17 cm⁻¹, 2.6 km/s, 10 ps, 1.6%; branch 3 at q = (1/9, 0, −1/9), ×2, 34 cm⁻¹, 4.8 km/s, 3.0 ps, 1.6%; branch 3 at q = (1/9, 0, 0), ×2, 25 cm⁻¹, 4.7 km/s, 3.1 ps, 1.5%; branch 2 at q = (1/9, 1/13, 0), ×4, 21 cm⁻¹, 2.7 km/s, 4.8 ps, 1.4%; branch 3 at q = (1/9, 1/13, −1/9), ×4, 42 cm⁻¹, 4.5 km/s, 1.6 ps, 1.3%; branch 1 at q = (0, 1/13, 1/9), ×4, 20 cm⁻¹, 2.5 km/s, 4.5 ps, 1.2%. The modes nearest Γ also stand for the longer waves that the mesh misses, so their shares, and those of the lowest frequencies, depend on the mesh. The four-phonon rates are sampled at random, so the lifetime and share of a mode that is scattered mostly that way can be far off.", "It would be 60% higher without four-phonon scattering, the same with one isotope of each element, and the same by relaxation times, which treat every collision as resisting the flow. Tunnelling between modes gives 58% of it, or 0.41 W/(m K), which is left out of the shares of the heat above. Our own correction for the longest sound waves, which phono3py's mesh samples poorly, gives 4% of the conductivity. In grains of 100 nm, whose walls scatter every phonon, it is 0.70 W/(m K), or 99% as much. Of the heat in those grains, tunnelling aside, half is carried below 65 cm⁻¹ and nine tenths below 286, and the lowest three branches carry 61%. With the bulk crystal's tunnelling, the conductivity within such a grain is 0.70 W/(m K) along a, 0.72 along b and 0.64 along c. Tunnelling isn't calculated again for the mean values without four-phonon scattering, with one isotope of each element and in grains, but is held at 0.41 W/(m K).", "By the fitted force constants, the lowest optical mode at Γ is 70 cm⁻¹, moving the atoms mostly along a, with 95% of its kinetic energy on Ba; and the lowest mode of the waves that double the cell, at q = (0, 0, 1/2), is 44 cm⁻¹, with 89% of its kinetic energy on Ba and 11% on O.", "At 600 K its phonons are strongly damped. Heat then also shifts their frequencies, which is left out, and can change the value by a third or more. The widths and the four-phonon share may be too high, and the conductivity too low, since the crystal has stiff bonds, with phonons up to 941 cm⁻¹, and where such bonds swing, as in a molecular ion, this method can overstate four-phonon scattering.", "A separate calculation of its harmonic spectrum, by frozen waves, found no imaginary mode at its own wavevectors.", "The remaining notes are on the crystal's structure and ground state.", "The crystal lies 32 meV per atom above another structure of this formula, a measured one (COD 9013413) in space group I4/mmm."]}, "run_times": {"this_property": ["Drawing of randomly displaced supercells: 1 s on 4 vCPUs (Intel Xeon).", "r²SCAN single point, 248 runs: from 6 s (18 atoms, 2×2×2 k-mesh) to 26 s (30 atoms, 15 k-points) on 4 vCPUs (AMD EPYC), summing to 42 min.", "r²SCAN DFPT permittivity and Born charges with their ground state (6 atoms, 96 k-points, further k-points of its own for the field's response): 8 s on 16 vCPUs (AMD EPYC).", "phono3py and FourPhonon, phonon Boltzmann transport with three-phonon scattering and randomly sampled four-phonon processes, after a fit of force constants to given forces (6 atoms, 2,106 three-phonon q-points): 5.6 min on 16 vCPUs (AMD EPYC).", "Together these used 4.3 vCPU-hours."]}}